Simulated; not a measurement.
{"formula": "Hf6MoIr5", "space_group": "Cmmm", "property": "optical response and colour of a metal", "method": {"name": "r²SCAN", "program": "dft", "known_error": "In our tests on 21 metals, its reflectance near 633 nm missed the measured one by 4 percentage points in the median, but by 19 to 28 in copper, TiN and AuAl₂, and in an earlier test by 38 in VN."}, "notes": ["The spectrum is that of independent particles, without local fields or spin–orbit coupling. The free electrons' damping isn't calculated, but taken as 0.1 eV. The transitions between bands are smeared by 0.1 eV, and their lifetimes, which would smooth peaks and dips, are left out.", "A reflectance is a flat surface's at normal incidence, and the colour is that of its mirror reflection in daylight. They and ε are means over polarisations. The film is free-standing and has that mean ε, and the sunlight is AM1.5G. The sphere is far smaller than the wavelength, and a value for a range is a mean over photon energy.", "The lowest plasmon is taken as the first energy at which ε₁ rises through zero with an ε₂ under 2, or under 5 if that zero is sharp. The strongest peak of energy loss can lie far higher. Over 8 eV ε₁ often grazes zero, so the plasmon can be many eV wide, and another zero could have counted. Its energy hasn't been tested against measurement."], "values": {"unscreened_plasma_energy_of_free_electrons_eV": 5.05, "least_unscreened_plasma_energy_over_polarisations_eV": 4.7, "polarisation_of_plasmon_and_onset": "along c", "lowest_plasmon_eV": 15.92, "interband_onset_eV": null, "reflectance_percent": {"450 nm": 46, "550 nm": 49, "633 nm": 49, "650 nm": 49}, "permittivity_at_633_nm": {"ε1": 6.1, "ε2": 19}, "interband_ε2": {"0.5 eV": 51, "0.75 eV": 25, "1 eV": 20, "1.25 eV": 18, "1.5 eV": 16, "2 eV": 19, "3 eV": 16, "5 eV": 13}, "colour_CIELAB": {"L*": 75, "a*": -1, "b*": 2, "C*": 3}, "sunlight_absorbed_by_an_opaque_piece_percent": 44, "daylight_through_a_10_nm_film_percent": 23, "width_of_hyperbolic_range_eV": 0.0, "absorption_of_a_small_sphere_in_water_um2_per_um3": {"400 to 700 nm": 12, "700 to 1350 nm": 6.8}, "mean_interband_ε2_from_800_to_2500_nm": 23}, "structure": {"cell": {"a": 4.57, "b": 13.717, "c": 6.666}, "sites": [["Hf", "4k", 0, 0, 0.2495], ["Hf", "8n", 0, 0.3334, 0.2506], ["Mo", "2b", 0.5, 0, 0], ["Ir", "2c", 0.5, 0, 0.5], ["Ir", "4i", 0, 0.1681, 0], ["Ir", "4j", 0, 0.1676, 0.5]], "relaxed_in": "r²SCAN", "starting_structure": "a calculated one from the Alexandria database"}, "ground_state": {"method": "r²SCAN", "program": "dft", "energy_above_hull_meV_per_atom": 35, "magnetic_order": "none"}, "notes_on_the_results": {"notes": ["The free electrons' plasma energy is 5.05 eV (4.8 along a, 4.7 along b and 5.6 along c). The plasmon is given for light polarised along c, where the crystal conducts best. That polarisation's ε₁ first rises through zero at 1.81 eV, but with an ε₂ of 14 that is too damped to count as a plasmon. The lowest zero that is sharp, or has little loss, is the plasmon at 15.92 eV.", "For light polarised along c, the ε₂ of the transitions between bands is already over 1 at 0.3 eV, the lowest energy that is looked at, so no onset is given. A clear window, in which it stays under 1 just above the plasmon, is looked for only where the plasmon lies under 5 eV.", "At 633 nm, depending on the polarisation, it reflects 51% along a, 51% along b and 45% along c, a contrast of 6 points.", "The absorption of a small sphere of it in water has no strong, clear peak between 0.5 and 5 eV, but rises to 39 μm² per μm³ by 5 eV. The sphere's plasmon needs ε₁ near −3.5 and a small ε₂.", "From 1.29 eV to 1.81 eV, ε₁ is negative for one polarisation and positive for another, and that is the widest of several such stretches. But to count as hyperbolic it has to be larger in size than ε₂ in both, and no such range is 0.05 eV wide. Within that stretch it comes nearest at 1.53 eV, where ε is 5.1 + 18i along a, 6.4 + 18i along b and −5.7 + 15i along c."]}, "run_times": {"this_property": ["r²SCAN single point with independent-particle optics (12 atoms, 320 k-points, 80-point k-mesh for the optics, 252 bands, k·p interpolation between the k-points): 7.3 min on 4 vCPUs (Intel Xeon)."]}}